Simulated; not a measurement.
{"formula": "LaNiRh", "space_group": "P-6m2", "property": "plasma frequency and Fermi velocity", "method": {"name": "r²SCAN", "program": "The DFT code and BoltzTraP2 26.3.1", "known_error": "In our tests on 28 metals, its plasma frequencies missed the measured ones by 13% in the median and were mostly too high, most of all in the magnets Fe and FeSn, at 1.7 and 2.6 times the measured."}, "notes": ["BoltzTraP2 interpolated the bands from 624 irreducible k-points. The sums over the Fermi surface are at 300 K, without spin–orbit coupling. The plasma frequency is Drude's, unscreened. All electrons are taken to have one mean free path λ, which isn't calculated. Correlations that make electrons heavier are left out."], "values": {"plasma_frequency_eV": 2.1, "rms_fermi_velocity_1e5_m_per_s": 4.18, "resistivity_times_mean_free_path_1e-16_ohm_m2": 49.5, "lowest_plasma_frequency_eV": 2.0, "highest_plasma_frequency_eV": 2.28, "resistivity_times_mean_free_path_along_best_axis_1e-16_ohm_m2": 49.0, "resistivity_times_mean_free_path_along_worst_axis_1e-16_ohm_m2": 50.5}, "structure": {"cell": {"a": 4.147, "c": 4.076}, "sites": [["La", "1a", 0, 0, 0], ["Ni", "1d", "1/3", "2/3", 0.5], ["Rh", "1f", "2/3", "1/3", 0.5]], "relaxed_in": "r²SCAN", "starting_structure": "a calculated one from the Alexandria database"}, "ground_state": {"method": "r²SCAN", "program": "dft", "energy_above_hull_meV_per_atom": 68, "magnetic_order": "none"}, "notes_on_the_results": {"notes": ["The plasma frequency is 2.00 eV in the ab plane and 2.28 along c, with a root mean square of 2.10. On their own k-mesh, these sums have 0.20 states per eV and atom at the Fermi level.", "The resistivity times λ is 49.0 × 10⁻¹⁶ Ω m² in the ab plane and 50.5 along c, with a harmonic mean of 49.5.", "The remaining notes are on the crystal's structure and ground state.", "Another structure of this formula, one from Alexandria in space group Imma, lies 42 meV per atom below the crystal."]}, "run_times": {"this_property": ["r²SCAN single point with band energies, 5 runs (3 atoms, 10×10×10 k-mesh): from 10 s (bands at 112 k-points) to 25 s (bands at 320 k-points) on 4 vCPUs (Intel Xeon), summing to 80 s.", "BoltzTraP2, band interpolation and Boltzmann transport, 3 runs (3 atoms, 4 bands): from 4 s (112 irreducible k-points) to 7 s (624 irreducible k-points) on 4 vCPUs (AMD EPYC), summing to 16 s.", "Together these used 6.4 vCPU-minutes."]}}